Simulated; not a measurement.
{"formula": "MgWFe4", "space_group": "F-43m", "property": "Bader charges", "method": {"name": "r²SCAN, with Bader's analysis of the density", "program": "our DFT code", "known_error": "In our tests on over 100 crystals, our DFT code's and VASP's mean charges of an element differed by 0.01 e in the median, and by about 0.3 e at most, in perchlorates, where our DFT code's match a calculation with all the electrons."}, "notes": ["A Bader charge is not an oxidation state: in a salt it's usually smaller, and in an alloy it also counts how the atoms share the space.", "Our own script averages the atoms' charges, and gives any maximum of the density on a bond between two like atoms of a non-metal or metalloid to those atoms.", "Electrons between the atoms, as in an electride, count as an atom's unless the density has a maximum there.", "The values leave out spin–orbit coupling.", "The remaining notes are on the crystal's structure and ground state.", "r²SCAN puts the magnetic metals Cr, Fe and Co too low in energy beside many of their compounds, so one that has been made can seem unstable, most of all where that element is among its competing phases.", "The magnetic orders were compared without spin–orbit coupling, which is strong on W, and can change which is lowest.", "r²SCAN can give a metal moments that are too large, or that the real one lacks, and can choose the wrong order."], "values": {"mean_charges_e": {"Mg": 1.59, "W": -0.15, "Fe": -0.36}, "mean_basin_volumes_Å3": {"Mg": 5.1, "W": 20.0, "Fe": 13.3}}, "structure": {"cell": {"a": 6.791}, "sites": [["Mg", "4a", 0, 0, 0], ["W", "4c", 0.25, 0.25, 0.25], ["Fe", "16e", 0.6254, 0.6254, 0.6254]], "relaxed_in": "r²SCAN", "starting_structure": "a calculated one from the Alexandria database"}, "ground_state": {"method": "r²SCAN", "program": "our DFT code", "energy_above_hull_meV_per_atom": 199, "magnetic_order": "ferrimagnetic"}, "run_times": {"this_property": ["Our DFT code, r²SCAN single point with Bader charges (6 atoms, 10×10×10 k-mesh, spin-polarised): 38 s on 4 vCPUs (Intel Xeon)."]}}